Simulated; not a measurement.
{"formula": "NiAgAl2", "space_group": "P4/mmm", "property": "Bader charges", "method": {"name": "r²SCAN, with Bader's analysis of the density", "program": "our DFT code", "known_error": "In our tests on over 100 crystals, our DFT code's and VASP's mean charges of an element differed by 0.01 e in the median, and by about 0.3 e at most, in perchlorates, where our DFT code's match a calculation with all the electrons."}, "notes": ["A Bader charge is not an oxidation state: in a salt it's usually smaller, and in an alloy it also counts how the atoms share the space.", "Our own script averages the atoms' charges, and gives any maximum of the density on a bond between two like atoms of a non-metal or metalloid to those atoms.", "Electrons between the atoms, as in an electride, count as an atom's unless the density has a maximum there."], "structure": {"cell": {"a": 2.892, "c": 6.649}, "sites": [["Ni", "1a", 0, 0, 0], ["Ag", "1b", 0, 0, 0.5], ["Al", "2h", 0.5, 0.5, 0.2104]], "relaxed_in": "r²SCAN", "starting_structure": "a calculated one from the Alexandria database"}, "values": {"mean_charges_e": {"Ni": -2.15, "Ag": -0.88, "Al": 1.52}, "mean_basin_volumes_Å3": {"Ni": 19.3, "Ag": 20.1, "Al": 8.1}}, "ground_state": {"method": "r²SCAN", "program": "our DFT code", "energy_above_hull_meV_per_atom": 76, "magnetic_order": "none"}, "run_times": {"this_property": ["Our DFT code, r²SCAN single point with Bader charges (4 atoms, 3,584 k-points): 14 s on 4 vCPUs (AMD EPYC)."]}}